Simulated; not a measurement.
{"property": "migration barrier, by several methods", "host": "SiC", "host_structure": "3C", "defect": "interstitial Zn", "charge": 2, "unpaired_electrons": 0, "definition": "The highest point of the lowest path that was found on which the guest can travel without end in at least one direction, counted from the defect's lowest form (a form is a relaxed local minimum), at a fixed charge and spin. As for diffusion in equilibrium, the path needn't pass through that form, though a guest that starts there has to get out of it first. The guest may take a host atom's site while that atom stays beside it (within 3.3 Å for the lowest form, unless the path has a lower one, and about 4.7 Å on the way, or 0.3 Å more in the larger cell). It leaves out the energy to form the defect, and any trapping at others. That path is r²SCAN's, for travel in all three dimensions. A rough first look in r²SCAN tried the charges +2 and 0, and set aside 0, for which it had no lowest form that held its carriers. This one was taken as the only one left. It needn't be the stable one at a given Fermi level.", "in_every_method": "The structures are r²SCAN's, in fixed supercells on the host's r²SCAN lattice, and the other methods' values are at those. A method shares the doubts of those that it builds on. There is no zero-point, thermal or spin–orbit term, and the two functionals have no added dispersion term. The values are for supercells with no spin polarisation, and a state with opposite moments on two parts of the defect can be lower. A charged cell has a uniform background, and no correction, which would nearly cancel in a barrier.", "check_against_measurements": "Only the two functionals were set against measurements of anything like this defect. The search can miss a lower form or path, which no later method would mend, and a measured barrier can include trapping or be along a harder direction.", "methods": [{"method": "r²SCAN", "program": "dft", "how": "Plane-wave PAW DFT, on the host's r²SCAN lattice, with the supercell fixed and all atoms free. Forms were relaxed from many starts and joined by climbing-image elastic bands, in r²SCAN at 420 eV, in 128 sites with one mean-value k-point. The search then went on from its low forms and hops in 250 sites with one mean-value k-point. In all it took 61 relaxations and 35 bands in r²SCAN. r²SCAN's barrier is from single points on the deciding structures, at 520 eV with 2×2×2 k-points. Those runs were made earlier, and aren't among the times below.", "known_error": "It missed 10 loosely measured barriers of interstitials, most in nitrides, by 0.43 eV on average (at worst 1.15 too low).", "barrier_eV": 1.85}, {"method": "HSE06", "program": "dft", "how": "r²SCAN's value, plus the change from r²SCAN to HSE06 in self-consistent single points, in 128 sites at 520 eV with one mean-value k-point.", "known_error": "With its own structures it did about as well as r²SCAN on those.", "barrier_eV": 1.91}, {"method": "RPA+ on r²SCAN's orbitals", "program": "dft", "how": "r²SCAN's value, plus the change from r²SCAN to exact exchange with random-phase correlation and a local short-range correction, evaluated once on r²SCAN's orbitals. That is for the whole cell of 128 sites at 500 eV, without the cores' correlation, at the one k-point (½, ½, 0).", "known_error": "It wasn't checked on this sort of defect, and was no nearer than r²SCAN to other guests' measured barriers. Another k-point moved its change by up to 0.24 eV in a test with a small gap, and by 0.03 or less in four others.", "barrier_eV": 1.91, "each_run_with_its_scf": ["29.1 minutes on 32 vCPUs, with 24 GiB", "22.9 minutes on 32 vCPUs, with 24 GiB"]}, {"method": "RPA+ on HSE06's orbitals", "program": "dft", "how": "HSE06's value, plus the change from HSE06 to exact exchange with random-phase correlation and a local short-range correction, evaluated once on HSE06's orbitals. That is for the whole cell of 128 sites at 500 eV, without the cores' correlation, at the one k-point (½, ½, 0).", "known_error": "It wasn't checked on this sort of defect, and was no nearer than r²SCAN to other guests' measured barriers. Other k-points moved its change by up to 0.05 eV in five hops in Si and Ge.", "barrier_eV": 1.91, "each_run_with_its_scf": ["28.2 minutes on 32 vCPUs, with 38 GiB", "30.9 minutes on 32 vCPUs, with 38 GiB"]}, {"method": "CCSD(T) embedded in RPA+", "program": "dft", "how": "The value in RPA+ on HSE06's orbitals, plus the change when coupled cluster with singles, doubles and perturbative triples replaces it for 42 electrons on and around 1 Zn, 4 C and 7 Si, in the same cell and at the same k-point. It keeps about 8 to 11 virtual natural orbitals for each occupied one, with an MP2 correction for more. The rest of the crystal stays in RPA+.", "known_error": "It wasn't checked on this sort of defect, and was no nearer than r²SCAN to other guests' measured barriers. A larger region or more virtual orbitals moved it by up to 0.03 eV in five simple closed-shell hops.", "doubts": ["Some of these results are doubtful; see the notes after them."], "barrier_eV": 1.97, "each_run_with_its_scf_and_rpa": ["49.3 minutes on 32 vCPUs, with 39 GiB", "42.6 minutes on 32 vCPUs, with 38 GiB"], "notes_on_the_results": {"doubts": ["The region's orbitals weren't clearly set apart from the rest in both structures, so the two regions may not be alike."]}}], "warnings_in_those_runs": {"correlation_precision": "With these settings, the correlated method runs partly below double precision."}, "structures": {"about": "r²SCAN's places in the smaller cell, in Å, of the atoms near the change, at the minimum and then at the saddle, where like atoms are paired by nearness. The saddle needn't lie beside the minimum, so the arrows needn't show a single hop, and an atom's periodic image may be nearer to the guest than the place that is shown. A star marks CCSD(T)'s region.", "unit_cell_ang": [[4.356, 0.0, 0.0], [0.0, 4.356, 0.0], [0.0, 0.0, 4.356]], "supercell_ang": [[0.0, 8.713, 8.713], [8.713, 0.0, 8.713], [8.713, 8.713, 0.0]], "atoms": ["Zn* 0.00 0.00 0.00 → -0.74 0.74 -0.73", "C* 1.13 1.13 -1.12 → 1.15 1.12 -1.10", "C* -1.12 1.12 1.13 → -1.11 1.11 1.16", "C* -1.13 -1.13 -1.12 → -1.12 -1.15 -1.10", "C* 1.12 -1.12 1.13 → 1.07 -1.08 1.08", "Si* -2.35 -0.01 0.01 → -2.46 -0.12 0.11", "Si* 0.00 2.34 0.00 → 0.12 2.46 0.11", "Si* 0.00 0.00 -2.34 → 0.10 -0.11 -2.45", "Si* 2.34 0.00 0.00 → 2.20 -0.01 0.01", "Si* -0.01 -2.35 0.01 → 0.00 -2.21 0.01", "Si* 0.00 0.00 2.35 → 0.00 -0.01 2.21", "Si* -2.19 2.18 -2.18 → -2.19 2.19 -2.19", "C -3.30 1.10 -1.10 → -3.30 1.07 -1.07", "C -1.11 3.29 -1.10 → -1.07 3.30 -1.07", "C -1.11 1.10 -3.29 → -1.08 1.07 -3.29"]}, "run_times": ["r²SCAN single point, in the DFT code, 2 runs (129 atoms): 9 s each on 16 vCPUs (AMD EPYC).", "HSE06 single point, in the DFT code, 2 runs (129 atoms): 48 to 51 s each on 16 vCPUs (AMD EPYC).", "RPA+ single point on r²SCAN's orbitals, in the DFT code, 2 runs (129 atoms): 1,374 to 1,746 s each on 32 vCPUs (AMD EPYC).", "RPA+ single point on HSE06's orbitals, in the DFT code, 2 runs (129 atoms): 1,694 to 1,858 s each on 32 vCPUs (AMD EPYC).", "CCSD(T) within RPA+ single point on HSE06's orbitals, in the DFT code, 2 runs (129 atoms): 2,555 to 2,958 s each on 32 vCPUs (AMD EPYC)."]}